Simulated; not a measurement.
{"formula": "Tl2CeNp2S6", "space_group": "C2/m", "property": "Bader charges", "method": {"name": "r²SCAN+rVV10, with Bader's analysis of the density", "program": "our DFT code", "known_error": "In our tests on over 100 crystals, our DFT code's and VASP's mean charges of an element differed by 0.01 e in the median, and by about 0.3 e at most, in perchlorates, where our DFT code's match a calculation with all the electrons."}, "notes": ["A Bader charge is not an oxidation state: in a salt it's usually smaller, and in an alloy it also counts how the atoms share the space.", "Our own script averages the atoms' charges, and gives any maximum of the density on a bond between two like atoms of a non-metal or metalloid to those atoms.", "The values leave out spin–orbit coupling.", "The remaining notes are on the crystal's structure and ground state.", "r²SCAN leaves the 4f electron of trivalent Ce at the Fermi level, which can make an insulator a metal. A partly filled 4f shell has several states in r²SCAN, and a calculation can end in one that is up to 0.1 eV per atom above the lowest.", "A partly filled 5f shell has several states in r²SCAN, and a calculation can end in one that is up to 0.1 eV per atom above the lowest, with another gap and another ranking of the magnetic orders.", "The ground state's moments on neptunium are the spins alone, without the orbital moments that spin–orbit coupling brings. The real moments on neptunium, and their order, may be quite different, or they may vanish.", "r²SCAN puts the filled 5f levels of neptunium too high and the empty ones too low, so the real gap may be much wider than r²SCAN's.", "With spin–orbit coupling a gap in r²SCAN+rVV10 is usually too narrow, so it needn't be nearer the real one than the gap without.", "r²SCAN+rVV10 can choose the wrong magnetic order, or give one to a crystal that really has none."], "caution": "The crystal's structure or ground state is in some doubt; see the notes after the results.", "values": {"mean_charges_e": {"Tl": 0.62, "Ce": 1.91, "Np": 1.92, "S": -1.17}, "mean_basin_volumes_Å3": {"Tl": 32.1, "Ce": 19.2, "Np": 20.5, "S": 31.1}}, "structure": {"cell": {"a": 7.071, "b": 12.246, "c": 7.745, "beta": 107.69}, "sites": [["Tl", "4g", 0, 0.1676, 0], ["Ce", "2c", 0, 0, 0.5], ["Np", "4h", 0, 0.3342, 0.5], ["S", "4i", 0.265, 0, 0.3005], ["S", "8j", 0.2317, 0.168, 0.6982]], "relaxed_in": "r²SCAN+rVV10", "starting_structure": "a calculated one from the Alexandria database"}, "ground_state": {"method": "r²SCAN+rVV10", "program": "our DFT code", "energy_above_hull_meV_per_atom": 67, "magnetic_order": "ferromagnetic", "kind_of_order_is_decided_in_this_method": false}, "notes_on_the_results": {"notes": ["The basins leave out 3% of the cell, where the density is under 0.001 electrons per bohr³.", "The remaining notes are on the crystal's structure and ground state.", "The magnetic order is undecided, since the lowest states are too close to rank with confidence."]}, "run_times": {"this_property": ["Our DFT code, r²SCAN+rVV10 single point with Bader charges (11 atoms, 288 k-points, spin-polarised): 3.0 min on 16 vCPUs (Intel Xeon)."]}}